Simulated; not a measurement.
{"formula": "Ca2Pd2Pt", "space_group": "Immm", "property": "plasma frequency and Fermi velocity", "method": {"name": "r²SCAN", "program": "The DFT code and BoltzTraP2 26.3.1", "known_error": "In our tests on 28 metals, its plasma frequencies missed the measured ones by 13% in the median and were mostly too high, most of all in the magnets Fe and FeSn, at 1.7 and 2.6 times the measured."}, "notes": ["BoltzTraP2 interpolated the bands from 861 irreducible k-points. The sums over the Fermi surface are at 300 K, without spin–orbit coupling. The plasma frequency is Drude's, unscreened. All electrons are taken to have one mean free path λ, which isn't calculated. Correlations that make electrons heavier are left out."], "structure": {"cell": {"a": 4.537, "b": 5.426, "c": 8.45}, "sites": [["Ca", "4i", 0, 0, 0.3009], ["Pd", "4g", 0, 0.2574, 0], ["Pt", "2b", 0, 0.5, 0.5]], "relaxed_in": "r²SCAN", "starting_structure": "a calculated one from the Alexandria database"}, "values": {"plasma_frequency_eV": 3.27, "rms_fermi_velocity_1e5_m_per_s": 5.67, "resistivity_times_mean_free_path_1e-16_ohm_m2": 28.2, "lowest_plasma_frequency_eV": 2.75, "highest_plasma_frequency_eV": 3.71, "resistivity_times_mean_free_path_along_best_axis_1e-16_ohm_m2": 22.0, "resistivity_times_mean_free_path_along_worst_axis_1e-16_ohm_m2": 40.8}, "ground_state": {"method": "r²SCAN", "program": "dft", "energy_above_hull_meV_per_atom": 31, "magnetic_order": "none"}, "notes_on_the_results": {"notes": ["The plasma frequency is 3.71 eV along a, 3.29 along b and 2.75 along c, with a root mean square of 3.27. On their own k-mesh, these sums have 0.26 states per eV and atom at the Fermi level.", "The resistivity times λ is 22.0 × 10⁻¹⁶ Ω m² along a, 27.5 along b and 40.8 along c, with a harmonic mean of 28.2."]}, "run_times": {"this_property": ["r²SCAN single point with band energies, 4 runs (5 atoms, 480 k-points): from 15 s (bands at 129 k-points) to 27 s (bands at 320 k-points) on 4 vCPUs (AMD EPYC), summing to 84 s.", "r²SCAN single point with band energies (5 atoms, 480 k-points, bands at 861 k-points): 12 s on 16 vCPUs (AMD EPYC).", "BoltzTraP2, band interpolation and Boltzmann transport, 3 runs (5 atoms, 3 bands): from 7 s (861 irreducible k-points) to 9 s (313 irreducible k-points) on 4 vCPUs, summing to 24 s.", "Together these used 10 vCPU-minutes."]}}